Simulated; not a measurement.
{"formula": "CsBiBeS3", "space_group": "P2_1/m", "property": "spin–orbit splittings at the band edges", "method": {"name": "r²SCAN with spin–orbit coupling", "program": "dft", "known_error": "In our tests on 11 semiconductors with no atom heavier than tellurium, r²SCAN's split-off energies were typically 5% under the measured ones (in Carrier and Wei, arXiv:cond-mat/0403409), while its gaps are usually too narrow, and its spin splittings have had only one test against measurement (Sakano et al., arXiv:1205.3005)."}, "notes": ["The bands, and so the gap, were made self-consistent with spin–orbit coupling, with no atom moved.", "The crystal has an inversion, which with time reversal keeps every level twofold, so no band's spins are split.", "Coordinates of k are in the reciprocal axes of the conventional cell.", "The remaining notes are on the crystal's structure and ground state.", "Without spin–orbit coupling, the gap in r²SCAN+rVV10 of a compound of Pb, Bi or Po can be far wider than the real one, as it is in PbTe and Bi₂Te₃.", "With spin–orbit coupling a gap in r²SCAN+rVV10 is usually too narrow, so it needn't be nearer the real one than the gap without."], "structure": {"cell": {"a": 9.36, "b": 3.906, "c": 9.767, "beta": 109.79}, "sites": [["Cs", "2e", 0.232, 0.25, 0.1906], ["Bi", "2e", 0.1434, 0.25, 0.6606], ["Be", "2e", 0.6013, 0.25, 0.0747], ["S", "2e", 0.4744, 0.25, 0.8517], ["S", "2e", 0.8384, 0.25, 0.1319], ["S", "2e", 0.8445, 0.25, 0.5484]], "relaxed_in": "r²SCAN+rVV10", "starting_structure": "a calculated one from the Alexandria database"}, "values": {"r²SCAN_gap_without_the_coupling_eV": 2.21, "r²SCAN_gap_with_the_coupling_eV": 1.66, "valence_top_at": "near k = (0, 0.21, 0)", "conduction_bottom_at": "zone-boundary point k = (0.5, 0, −0.5)", "valence_spin_splitting_meV": 0, "valence_spin_splitting_coefficient_α_eV_Å": 0, "conduction_spin_splitting_meV": 0, "conduction_spin_splitting_coefficient_α_eV_Å": 0}, "ground_state": {"method": "r²SCAN+rVV10", "program": "dft", "energy_above_hull_meV_per_atom": 60, "magnetic_order": "none"}, "notes_on_the_results": {"notes": ["Without the coupling, the conduction edge at the zone-boundary point k = (0.5, 0, −0.5) has three levels within 1.04 eV. With it, the second pair of levels there lies 1.06 eV higher than the first, and the third 1.47 eV higher. The closest fit to one threefold level has a split-off energy of 832 meV. That doesn't count as a value, since levels so far apart may be unrelated, and fit by chance.", "Without the coupling, the valence edge isn't a threefold level that lies clear of the other bands, so it gets no split-off energy."]}, "run_times": {"this_property": ["r²SCAN single point, 2 runs (12 atoms): 15 s (24 k-points) and 26 s (120 k-points) on 4 vCPUs (Intel Xeon).", "r²SCAN single point with band energies, 2 runs (12 atoms, 24 k-points): 13 s (bands at 55 k-points) and 14 s (bands at 86 k-points) on 16 vCPUs (Intel Xeon).", "r²SCAN single point with band energies, 2 runs (12 atoms, 24 k-points): 14 s (bands at 15 k-points) and 16 s (bands at 30 k-points) on 4 vCPUs (Intel Xeon).", "r²SCAN+SOC single point with band energies (12 atoms, 24 k-points, with a search for the band edges over many further k-points): 15 s on 16 vCPUs (Intel Xeon).", "Together these used 16 vCPU-minutes."]}}